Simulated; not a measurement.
{"formula": "RbBiO2", "space_group": "C2/c", "property": "band gap under pressure", "method": {"name": "r²SCAN, from cells of slightly less and more volume with the shape and atoms relaxed, at 0 K", "program": "dft", "known_error": "In our tests of r²SCAN on nine mostly stiff crystals without moments, the gap's dE/d ln V was on average 1.0 eV from the measured one and its dE/dP 7 meV per GPa, though a soft crystal's error per GPa can be many times that."}, "notes": ["The slopes leave out spin–orbit coupling, which can change them."], "structure": {"cell": {"a": 8.089, "b": 8.503, "c": 5.982, "beta": 123.83}, "sites": [["Rb", "4e", 0, 0.1345, 0.25], ["Bi", "4e", 0, 0.5971, 0.25], ["O", "8f", 0.1818, 0.4403, 0.2149]], "relaxed_in": "r²SCAN", "starting_structure": "a calculated one from the Materials Project"}, "values": {"gap_slope_with_pressure_meV_per_GPa": -80.7, "gap_slope_with_log_volume_eV": 1.84, "least_direct_gap_slope_with_log_volume_eV": 1.84, "hydrostatic_bulk_modulus_GPa": 22.8}, "ground_state": {"method": "r²SCAN", "program": "dft", "energy_above_hull_meV_per_atom": 0, "band_gap_eV": 2.44, "band_gap_with_spin_orbit_eV": 2.36, "magnetic_order": "none"}, "notes_on_the_results": {"notes": ["With 2% less and more volume (steps of 0.02 in ln V), and the shape and atoms relaxed, the pressure changes by +0.49 and −0.42 GPa, which is a bulk modulus of 22.8 GPa. Each 1% of volume changes a by 0.18%, b by 0.79% and c by 0.09%, and the angles too.", "The r²SCAN gap changes by −37 meV when squeezed and by +36 meV when stretched, so dE/d ln V is 1.84 eV and dE/dP is −80.7 meV per GPa.", "The gap stays direct, so the least direct gap has nearly the same slope.", "The remaining notes are on the crystal's structure and ground state.", "Without spin–orbit coupling, a wide gap in r²SCAN of an oxide of Bi is typically within about 10% of the measured edge of absorption."]}, "run_times": {"this_property": ["r²SCAN relaxation in a fixed cell, 9 runs (8 atoms, 252 k-points): from 6 s (2 steps) to 15 s (5 steps) on 16 vCPUs (AMD EPYC), summing to 94 s.", "r²SCAN single point with band energies, 3 runs (8 atoms, 60 k-points, bands at 73 k-points): 9 to 10 s each on 4 vCPUs (AMD EPYC), summing to 29 s.", "Together these used 27 vCPU-minutes."]}}